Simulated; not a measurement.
{"material": "amorphous SiO₂/largely crystalline HfO₂ with an oxide layer of 50% B and 50% Ce", "family": "dipole layers between amorphous silica and largely crystalline hafnia", "design": {"dopant": "B", "codopant": "Ce", "share": 50}, "added_cations_1e14_per_cm2": {"B": 3.63, "Ce": 3.63}, "method": "Learned potentials made this structure. NEP89 quenched the two films, and PET-MAD relaxed them, and then, with every mass set to 25 u, melted the middle of the stack at 5000 K, held it at 3200 K for 4.5 ps, cooled it to 1400 K in 9 ps and then to 100 K, and relaxed it. r²SCAN at 500 eV (PAW, Γ point, dipole correction) then relaxed it for up to 12 steps, towards 0.12 eV/Å. Atoms tagged 0 stayed where the potentials put them, and those tagged 2 moved as one body. The undoped stacks' and crystalline oxides' values were calculated beforehand in the DFT code, with the same PAW files. A threshold shift is the vacuum step of a blank, which is the same stack with a layer of HfO₂, less this stack's.", "check_against_measurements": "This method missed its check: for six elements, differences between mean shifts were 0.32 V off, where 0.25 was allowed and predicting no change gives 0.44. That supports a large change's direction, and not its size. The other quantities are unchecked. No measured shift was compared for B. No measured shift was compared for Ce.", "limits": "There is no silicon channel, gate metal or fixed charge, and the layer was put at the interface by hand. The potentials have no explicit long-range electrostatics. PET-MAD's energies favour large dipoles more than r²SCAN's do, so it probably exaggerates differences between layers. The slab's free faces can set its gap. The melt's height is fixed by an assumed volume for each oxide, which the added thickness mostly repeats.", "note": "This is one small glass. Its step scatters from glass to glass by 0.6 to 1.2 V, depending on the layer, so only the mean of many is a prediction. A state's shares are as the DFT code divides it among the atoms, and another division would give other shares.", "zero_of_the_shifts": "The blank only adds HfO₂ to HfO₂, which should shift nothing, yet its vacuum step lies 0.26 ± 0.05 V from that of the stack with no layer, for an unknown cause. So the zero of these shifts is unsure by about that much, and those from the blank were mostly more negative than the measured ones.", "threshold_shift_of_all_cells_V": {"mean": -0.518, "standard_error": 0.064, "cells": 124, "mean_from_the_stack_with_no_layer": -0.257}, "r2SCAN": {"vacuum_step_hafnia_less_silica_eV": -2.335, "slab_gap_eV": 0.789, "highest_filled_state_shares": {"O": 0.95, "Si": 0.05, "Hf": 0.0, "B": 0.0, "Ce": 0.0}, "lowest_empty_state_shares": {"O": 0.05, "Si": 0.0, "Hf": 0.0, "B": 0.0, "Ce": 0.95}, "threshold_shift_V": 0.742, "largest_force_left_eV_per_angstrom": 0.065, "dopants": {"B": {"effective_coordination_number": 3.21, "oxygen_bond_angstrom": 1.397, "share_of_its_oxygens_on_Si": 0.15, "share_of_its_oxygens_on_Hf": 0.77}, "Ce": {"effective_coordination_number": 5.04, "oxygen_bond_angstrom": 2.236, "share_of_its_oxygens_on_Si": 0.35, "share_of_its_oxygens_on_Hf": 0.7}}, "Si_O_Si_bridges": 40, "oxygens_on_one_Si": 16, "O_O_bonds": 0}, "structure_from_the_learned_potentials": {"cell_angstrom": [10.5, 10.5, 29.0], "elements": "O O O Si O O Si O O Si Si Si O O Si Si O Si O Si O Si Si Si O O Si O Si O O O Si Si O O Si O O Si O O Si O O O O O O O O O O Si O Si Si O O Si O O O O O O O O Si O O O O O O O Hf Hf Hf Hf Hf Hf O Hf O Hf O O O O Hf O Hf O O O Hf O O Hf O O O O O O Hf Hf O O O O Hf Hf O O O O O O O O O O Hf O O O O O Hf Hf Hf Hf O Hf O Hf O O O O O Hf O O B O Ce O O O O B O B O O Ce O B O O Ce O Ce", "tags": "1001000010000011101111011111001000101000010000101111001100011000011101012112222121111112122211222211221111112121212121112122212122112222121212211111111111111111111111", "positions_angstrom": [[9.757, 10.301, 13.961], [1.394, 6.51, 7.415], [8.62, 4.161, 5.158], [9.388, 7.422, 10.969], [8.257, 10.079, 8.697], [5.277, 7.773, 5.63], [3.845, 8.242, 6.197], [9.301, 0.424, 6.596], [4.525, 6.345, 10.09], [4.896, 7.31, 8.908], [1.675, 0.043, 8.783], [8.517, 4.153, 8.286], [9.757, 8.275, 7.329], [2.667, 0.768, 7.746], [7.202, 9.521, 9.905], [7.024, 2.05, 11.031], [3.889, 8.148, 12.31], [6.628, 7.547, 6.483], [9.996, 8.265, 12.253], [3.071, 1.321, 10.976], [4.069, 1.976, 9.89], [10.213, 0.667, 19.227], [4.367, 3.67, 6.2], [3.604, 9.58, 13.023], [8.076, 8.291, 10.568], [0.154, 4.041, 11.258], [9.101, 4.438, 11.127], [9.443, 9.954, 16.284], [2.022, 5.938, 6.032], [6.277, 7.185, 8.05], [5.706, 8.904, 9.633], [3.202, 4.806, 6.066], [3.911, 0.792, 6.736], [8.727, 9.536, 7.247], [6.492, 2.616, 9.581], [3.847, 7.892, 7.801], [9.433, 8.707, 13.699], [3.892, 2.138, 5.778], [4.679, 3.568, 7.79], [0.535, 7.675, 8.136], [0.061, 2.708, 6.326], [5.918, 2.339, 12.181], [7.195, 4.681, 5.828], [7.486, 8.92, 6.416], [1.434, 8.998, 8.379], [0.747, 5.16, 5.316], [10.066, 1.609, 15.506], [3.81, 9.864, 5.955], [10.41, 7.264, 9.662], [7.203, 0.425, 10.852], [4.724, 9.902, 14.13], [5.926, 1.999, 14.581], [7.202, 4.192, 7.366], [10.064, 4.243, 5.977], [9.02, 5.98, 11.71], [6.804, 7.493, 14.866], [5.148, 2.332, 8.718], [7.341, 6.294, 5.767], [0.371, 0.977, 8.582], [1.468, 3.801, 12.212], [2.138, 0.185, 10.287], [2.702, 7.331, 5.443], [9.688, 4.899, 7.429], [8.979, 2.593, 8.402], [5.714, 4.137, 5.35], [10.219, 7.896, 14.919], [0.624, 8.083, 17.708], [8.437, 4.829, 9.697], [9.943, 1.676, 7.451], [5.879, 8.333, 15.922], [5.21, 1.019, 7.732], [2.197, 9.333, 13.85], [9.974, 0.872, 23.842], [6.428, 4.181, 15.918], [9.713, 4.57, 20.094], [1.225, 3.266, 21.826], [2.978, 4.683, 22.308], [1.225, 2.02, 23.414], [8.231, 7.265, 23.417], [2.916, 0.396, 18.253], [6.477, 4.684, 22.307], [8.016, 7.832, 19.879], [1.014, 3.304, 17.62], [1.245, 3.713, 19.481], [4.929, 9.857, 18.308], [4.678, 3.283, 19.682], [3.139, 7.169, 19.412], [8.236, 8.514, 21.835], [10.32, 2.126, 19.98], [1.227, 5.793, 22.027], [9.978, 9.929, 22.32], [1.229, 8.515, 21.834], [9.298, 8.016, 16.825], [5.987, 6.571, 13.827], [9.981, 8.561, 23.797], [2.976, 8.563, 23.79], [8.226, 2.018, 23.412], [2.975, 3.316, 23.782], [1.174, 5.665, 15.687], [6.876, 0.137, 18.582], [9.976, 3.314, 23.788], [4.726, 0.545, 22.024], [8.866, 6.329, 18.473], [10.076, 9.826, 20.154], [6.573, 9.457, 20.272], [2.84, 4.093, 15.638], [5.002, 10.138, 15.995], [0.596, 3.564, 15.644], [4.728, 5.797, 22.019], [3.079, 9.462, 16.635], [6.474, 3.314, 23.778], [3.046, 4.441, 20.206], [2.975, 9.931, 22.316], [8.211, 2.906, 19.74], [2.981, 6.12, 23.836], [8.704, 1.057, 18.65], [8.229, 0.541, 22.028], [9.932, 7.069, 20.345], [3.111, 2.046, 19.334], [6.568, 4.341, 20.105], [2.976, 0.875, 23.838], [6.222, 7.036, 19.353], [1.224, 0.543, 22.029], [4.724, 3.271, 21.824], [6.476, 9.932, 22.316], [9.201, 4.063, 15.494], [6.478, 6.121, 23.835], [3.956, 1.448, 16.65], [8.232, 3.266, 21.826], [8.229, 5.794, 22.024], [4.615, 3.212, 15.844], [4.643, 8.361, 19.726], [4.725, 2.021, 23.408], [4.73, 7.267, 23.414], [9.977, 6.119, 23.84], [9.978, 4.68, 22.312], [7.858, 8.434, 14.009], [1.228, 7.266, 23.418], [6.671, 0.676, 16.684], [6.479, 8.563, 23.788], [6.362, 1.82, 19.596], [4.728, 8.519, 21.832], [6.474, 0.874, 23.836], [1.292, 7.84, 19.622], [1.001, 3.459, 13.71], [2.222, 2.515, 11.597], [5.512, 2.688, 13.427], [8.243, 3.072, 11.537], [1.922, 8.06, 15.485], [0.84, 5.786, 19.046], [8.094, 8.92, 18.238], [2.471, 5.098, 12.188], [4.837, 4.035, 17.838], [9.813, 0.269, 15.26], [2.882, 9.652, 19.998], [2.468, 5.384, 15.345], [3.262, 6.36, 14.809], [8.033, 3.6, 17.908], [7.937, 2.526, 15.802], [4.68, 3.725, 13.721], [9.96, 5.894, 19.443], [0.946, 0.445, 18.224], [7.798, 6.773, 16.023], [4.312, 6.106, 12.466], [3.726, 0.426, 12.137], [6.782, 5.348, 17.705]]}, "structure_after_r2SCAN": {"cell_angstrom": [10.5, 10.5, 29.0], "elements": "O O O Si O O Si O O Si Si Si O O Si Si O Si O Si O Si Si Si O O Si O Si O O O Si Si O O Si O O Si O O Si O O O O O O O O O O Si O Si Si O O Si O O O O O O O O Si O O O O O O O Hf Hf Hf Hf Hf Hf O Hf O Hf O O O O Hf O Hf O O O Hf O O Hf O O O O O O Hf Hf O O O O Hf Hf O O O O O O O O O O Hf O O O O O Hf Hf Hf Hf O Hf O Hf O O O O O Hf O O B O Ce O O O O B O B O O Ce O B O O Ce O Ce", "tags": "1001000010000011101111011111001000101000010000101111001100011000011101012112222121111112122211222211221111112121212121112122212122112222121212211111111111111111111111", "positions_angstrom": [[9.877, 10.426, 13.79], [1.394, 6.51, 7.415], [8.62, 4.161, 5.158], [9.399, 7.42, 10.904], [8.257, 10.079, 8.697], [5.277, 7.773, 5.63], [3.845, 8.242, 6.197], [9.301, 0.424, 6.596], [4.558, 6.295, 10.059], [4.896, 7.31, 8.908], [1.675, 0.043, 8.783], [8.517, 4.153, 8.286], [9.757, 8.275, 7.329], [2.667, 0.768, 7.746], [7.205, 9.497, 9.886], [7.088, 2.026, 10.963], [3.75, 8.181, 12.053], [6.628, 7.547, 6.483], [10.096, 8.347, 12.074], [3.064, 1.364, 10.925], [4.066, 2.033, 9.875], [10.458, 0.707, 18.981], [4.367, 3.67, 6.2], [3.609, 9.595, 12.815], [8.055, 8.244, 10.533], [0.177, 4.101, 11.126], [9.113, 4.466, 11.087], [9.721, 10.014, 16.121], [2.022, 5.938, 6.032], [6.277, 7.185, 8.05], [5.695, 8.882, 9.651], [3.202, 4.806, 6.066], [3.911, 0.792, 6.736], [8.727, 9.536, 7.247], [6.521, 2.592, 9.542], [3.847, 7.892, 7.801], [9.585, 8.826, 13.516], [3.892, 2.138, 5.778], [4.679, 3.568, 7.79], [0.535, 7.675, 8.136], [0.061, 2.708, 6.326], [5.974, 2.302, 12.1], [7.195, 4.681, 5.828], [7.486, 8.92, 6.416], [1.434, 8.998, 8.379], [0.747, 5.16, 5.316], [10.158, 1.72, 15.35], [3.81, 9.864, 5.955], [10.412, 7.215, 9.624], [7.245, 0.398, 10.839], [4.776, 9.699, 13.91], [5.711, 1.86, 14.446], [7.202, 4.192, 7.366], [10.064, 4.243, 5.977], [9.038, 5.999, 11.704], [6.927, 7.705, 14.702], [5.148, 2.332, 8.718], [7.341, 6.294, 5.767], [0.371, 0.977, 8.582], [1.486, 3.871, 12.082], [2.157, 0.186, 10.286], [2.702, 7.331, 5.443], [9.688, 4.899, 7.429], [8.979, 2.593, 8.402], [5.714, 4.137, 5.35], [10.378, 7.983, 14.699], [0.851, 8.153, 17.464], [8.394, 4.847, 9.69], [9.943, 1.676, 7.451], [6.178, 8.672, 15.784], [5.21, 1.019, 7.732], [2.198, 9.474, 13.664], [10.232, 0.912, 23.566], [6.561, 4.196, 15.61], [9.952, 4.612, 19.814], [1.483, 3.305, 21.55], [3.236, 4.723, 22.031], [1.483, 2.06, 23.138], [8.489, 7.305, 23.141], [3.154, 0.474, 18.058], [6.735, 4.724, 22.03], [8.25, 7.877, 19.609], [1.211, 3.324, 17.414], [1.512, 3.744, 19.257], [5.145, 9.963, 18.048], [4.929, 3.344, 19.427], [3.387, 7.281, 19.032], [8.494, 8.554, 21.558], [10.566, 2.162, 19.737], [1.485, 5.833, 21.75], [10.236, 9.969, 22.044], [1.486, 8.554, 21.557], [9.516, 8.05, 16.587], [6.022, 6.79, 13.744], [10.239, 8.601, 23.52], [3.234, 8.603, 23.514], [8.484, 2.058, 23.136], [3.232, 3.355, 23.506], [1.256, 5.784, 15.551], [7.102, 0.186, 18.279], [10.233, 3.354, 23.511], [4.984, 0.584, 21.747], [9.121, 6.361, 18.184], [10.347, 9.85, 19.891], [6.824, 9.502, 19.99], [2.918, 4.199, 15.46], [5.183, 10.414, 15.642], [0.693, 3.69, 15.498], [4.986, 5.837, 21.742], [3.29, 9.673, 16.355], [6.732, 3.354, 23.502], [3.316, 4.527, 19.946], [3.232, 9.971, 22.04], [8.446, 2.934, 19.466], [3.239, 6.16, 23.559], [8.928, 1.073, 18.463], [8.486, 0.581, 21.751], [10.162, 7.103, 20.075], [3.314, 2.14, 19.136], [6.821, 4.39, 19.835], [3.234, 0.914, 23.562], [6.46, 7.081, 19.054], [1.482, 0.582, 21.753], [4.982, 3.311, 21.547], [6.734, 9.972, 22.039], [9.296, 4.204, 15.33], [6.736, 6.161, 23.558], [4.136, 1.602, 16.546], [8.49, 3.305, 21.549], [8.487, 5.834, 21.747], [4.691, 3.342, 15.692], [4.893, 8.435, 19.435], [4.983, 2.06, 23.132], [4.987, 7.307, 23.137], [10.235, 6.159, 23.563], [10.236, 4.72, 22.035], [8.009, 8.571, 13.814], [1.486, 7.306, 23.142], [6.938, 0.859, 16.415], [6.737, 8.603, 23.511], [6.579, 1.866, 19.312], [4.985, 8.559, 21.555], [6.732, 0.914, 23.56], [1.522, 7.879, 19.364], [1.013, 3.537, 13.579], [2.199, 2.551, 11.518], [5.454, 2.639, 13.286], [8.293, 3.067, 11.507], [2.112, 8.227, 15.318], [1.098, 5.835, 18.796], [8.328, 8.966, 17.981], [2.502, 5.142, 12.099], [5.055, 4.181, 17.604], [9.976, 0.36, 15.1], [3.156, 9.722, 19.785], [2.544, 5.501, 15.214], [3.376, 6.464, 14.72], [8.2, 3.598, 17.624], [8.049, 2.617, 15.429], [4.766, 3.776, 13.56], [10.214, 5.93, 19.175], [1.189, 0.483, 17.982], [7.902, 6.887, 15.82], [4.361, 6.171, 12.332], [3.789, 0.527, 12.09], [7.04, 5.396, 17.429]]}, "run_times": ["melt and quench of 2 cells with the learned potential PET-MAD, 64 runs (166 atoms): 3,548 to 6,232 s each on 4 vCPUs (AMD EPYC, Intel Xeon).", "r²SCAN relaxation, 127 runs (166 atoms): 503 to 9,206 s each on 16 vCPUs (AMD EPYC, Intel Xeon).", "HSE06 single point, 4 runs (166 atoms): 653 to 1,732 s each on 16 vCPUs (AMD EPYC, Intel Xeon)."]}